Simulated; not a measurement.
{"formula": "Ti2CrNi", "space_group": "Fm-3m", "property": "magnetic ground state among collinear orders", "method": {"name": "r²SCAN", "program": "dft", "known_error": "On metals of V to Ni other than oxides and halides in our tests, it told rightly whether a magnet has a net moment or is an antiferromagnet in 82 of 96, made strong magnets' net moments 14% too large on average, and gave moments to 13 of 22 that have no magnetic order. Its competing phases and elements may have used any of our builds. Put on one zero, their energies agreed within 0.13 meV per atom in nine of ten, but about one magnetic run in fifty ended in another state."}, "notes": ["The moments are spins alone, and a site's is that within a sphere whose radius is about 0.4 of its atom's shortest bond.", "The polarisation is averaged over about 0.1 eV.", "Moments that are too large can reverse the polarisation's sign, as they do in iron.", "r²SCAN puts the magnetic metals Cr, Fe and Co too low in energy beside many of their compounds, so one that has been made can seem unstable, most of all where that element is among its competing phases.", "In our tests r²SCAN made most magnetic metals' net moments too large, a few by over half. A weak moment can be several times too large, and even a large one may not be real."], "caution": "Some of these results are doubtful; see the notes after them.", "structure": {"cell": {"a": 5.981}, "sites": [["Ti", "8c", 0.25, 0.25, 0.25], ["Cr", "4a", 0, 0, 0], ["Ni", "4b", 0.5, 0.5, 0.5]], "relaxed_in": "r²SCAN", "starting_structure": "a calculated one from the Alexandria database"}, "values": {"magnetic_order": "ferrimagnetic", "kind_of_order_is_decided_in_this_method": false, "net_moment_μB_per_formula_unit": 0.15, "magnetisation_T": 0.033, "site_moments_μB": {"Ti": 0.06, "Cr": -0.17, "Ni": 0.23}, "spin_polarisation_at_fermi_level_percent": 23, "list_of_orders": [{"order": "parallel spins on Ni with Cr opposed (0.1 μB on Cr)", "energy_meV_per_magnetic_atom": -0.7}, {"order": "no moments", "energy_meV_per_magnetic_atom": 0}]}, "ground_state": {"method": "r²SCAN", "program": "dft", "energy_above_hull_meV_per_atom": 100}, "notes_on_the_results": {"notes": ["By their coarse meshes of k-points, the list's energies can be several meV off.", "The magnetic order is undecided, since the lowest states are too close to rank with confidence. The values are for one of them. Spins are opposed in all of the Cr–Ni pairs at 2.99 Å and in none of the Cr–Cr pairs at 4.23 Å. DFT often gives a metal weak moments that the real one lacks, so this one's may not be real.", "This is the lowest state found from five collinear starts. The list's distances and energies, per Cr or Ni atom, are from rougher runs with fewer k-points, on the structure relaxed from parallel spins. With the two compared states relaxed and with the full k-points, this state lies 0.4 meV per Cr or Ni atom below the state without moments."]}}